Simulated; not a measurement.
{"formula": "Ta6NiRh5", "space_group": "Immm", "property": "Bader charges", "method": {"name": "r²SCAN, with Bader's analysis of the density", "program": "our DFT code", "known_error": "In our tests on over 100 crystals, our DFT code's and VASP's mean charges of an element differed by 0.01 e in the median, and by about 0.3 e at most, in perchlorates, where our DFT code's match a calculation with all the electrons."}, "notes": ["Sites are numbered by element in the order of the structure's list, and are given only where an element's atoms differ by 0.05 e or more.", "A Bader charge is not an oxidation state: in a salt it's usually smaller, and in an alloy it also counts how the atoms share the space.", "Our own script averages the atoms' charges, and gives any maximum of the density on a bond between two like atoms of a non-metal or metalloid to those atoms.", "Electrons between the atoms, as in an electride, count as an atom's unless the density has a maximum there.", "The values leave out spin–orbit coupling."], "structure": {"cell": {"a": 4, "b": 7.678, "c": 11.998}, "sites": [["Ta", "4g", 0, 0.2465, 0], ["Ta", "8l", 0, 0.2516, 0.3345], ["Ni", "2b", 0, 0.5, 0.5], ["Rh", "2c", 0.5, 0.5, 0], ["Rh", "4i", 0, 0, 0.163], ["Rh", "4j", 0.5, 0, 0.3326]], "relaxed_in": "r²SCAN", "starting_structure": "a calculated one from the Alexandria database"}, "values": {"mean_charges_e": {"Ta": 1.03, "Ni": -0.66, "Rh": -1.1}, "charges_of_unlike_sites_e": {"Rh1": -1.08, "Rh2": -1.15, "Rh3": -1.06}, "mean_basin_volumes_Å3": {"Ta": 13.9, "Ni": 13.5, "Rh": 17.4}}, "ground_state": {"method": "r²SCAN", "program": "our DFT code", "energy_above_hull_meV_per_atom": 45, "magnetic_order": "none"}, "run_times": {"this_property": ["Our DFT code, r²SCAN single point with Bader charges (12 atoms, 540 k-points): 19 s on 16 vCPUs (AMD EPYC)."]}}